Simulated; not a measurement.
{"formula": "CsCN7", "space_group": "P2_12_12_1", "property": "infrared spectrum", "method": {"name": "r²SCAN, from the harmonic vibrations at Γ and the Born charges", "program": "dft", "known_error": "In our tests of r²SCAN on 200 measured infrared and Raman lines of 41 crystals, half of the frequencies were within 1.6% and nine in ten within 7%, soft ones worst, but no intensity was compared with a measurement."}, "notes": ["By symmetry, the optical modes are 27A, seen in Raman spectra alone; and 26B1 + 26B2 + 26B3, seen in both Raman and infrared spectra.", "Only a few kinds of bond are examined in naming a mode's motion, so it may also stretch others.", "The lines are at their harmonic, transverse frequencies. Stability away from Γ wasn't calculated. Intensities are areas, averaged over directions and for a mole of the formula as it's written. A relative one has the largest as 100, and is null where symmetry forbids the line. Brackets give the direction of the field that is absorbed. Only the main shares of the kinetic energy are given.", "The remaining notes are on the crystal's structure and ground state.", "The gap in r²SCAN is typically 20 to 30% too narrow, by our tests."], "caution": "Some of these results are doubtful; see the notes after them.", "structure": {"cell": {"a": 4.32, "b": 7.229, "c": 18.715}, "sites": [["Cs", "4a", 0.0808, 0.1415, 0.1723], ["C", "4a", 0.1746, 0.8425, 0.887], ["N", "4a", 0.0409, 0.0413, 0.4761], ["N", "4a", 0.0439, 0.4273, 0.9874], ["N", "4a", 0.0462, 0.0018, 0.8663], ["N", "4a", 0.0767, 0.6974, 0.8495], ["N", "4a", 0.1087, 0.1801, 0.4416], ["N", "4a", 0.1259, 0.2712, 0.6968], ["N", "4a", 0.1442, 0.4505, 0.6868]], "relaxed_in": "r²SCAN", "starting_structure": "a measured one from the Crystallography Open Database"}, "values": {"infrared_active_lines": 78, "strongest_line_cm-1": 2232, "its_intensity_km_per_mol": 512, "total_intensity_km_per_mol": 1732, "highest_polar_longitudinal_frequency_cm-1": 2254, "lines": [{"frequency_cm-1": 19, "symmetry": "A", "relative_intensity": null, "raman_active": true, "kinetic_energy": "Cs 65%, N 32%"}, {"frequency_cm-1": 20, "symmetry": "B1 (∥ c)", "relative_intensity": 0, "raman_active": true, "kinetic_energy": "Cs 71%, N 26%"}, {"frequency_cm-1": 27, "symmetry": "B3 (∥ a)", "relative_intensity": 0, "raman_active": true, "kinetic_energy": "Cs 70%, N 28%"}, {"frequency_cm-1": 28, "symmetry": "B1 (∥ c)", "relative_intensity": 0, "raman_active": true, "kinetic_energy": "N 51%, Cs 44%"}, {"frequency_cm-1": 35, "symmetry": "A", "relative_intensity": null, "raman_active": true, "kinetic_energy": "Cs 78%, N 19%"}, {"frequency_cm-1": 37, "symmetry": "B2 (∥ b)", "relative_intensity": 0, "raman_active": true, "kinetic_energy": "Cs 92%"}, {"frequency_cm-1": 39, "symmetry": "B3 (∥ a)", "relative_intensity": 0, "raman_active": true, "kinetic_energy": "Cs 61%, N 36%"}, {"frequency_cm-1": 47, "symmetry": "A", "relative_intensity": null, "raman_active": true, "kinetic_energy": "N 77%, Cs 20%"}, {"frequency_cm-1": 50, "symmetry": "A", "relative_intensity": null, "raman_active": true, "kinetic_energy": "Cs 89%"}, {"frequency_cm-1": 51, "symmetry": "B2 (∥ b)", "relative_intensity": 0, "raman_active": true, "kinetic_energy": "Cs 80%, N 19%"}, {"frequency_cm-1": 56, "symmetry": "B3 (∥ a)", "relative_intensity": 1, "raman_active": true, "kinetic_energy": "N 67%, Cs 30%"}, {"frequency_cm-1": 59, "symmetry": "B1 (∥ c)", "relative_intensity": 2, "raman_active": true, "kinetic_energy": "N 66%, Cs 28%", "motion": "shifts CN₇ groups"}, {"frequency_cm-1": 60, "symmetry": "B2 (∥ b)", "relative_intensity": 0, "raman_active": true, "kinetic_energy": "N 83%", "motion": "shifts CN₇ groups"}, {"frequency_cm-1": 62, "symmetry": "B2 (∥ b)", "relative_intensity": 0, "raman_active": true, "kinetic_energy": "N 78%, Cs 19%"}, {"frequency_cm-1": 67, "symmetry": "B1 (∥ c)", "relative_intensity": 0, "raman_active": true, "kinetic_energy": "N 65%, Cs 33%"}, {"frequency_cm-1": 69, "symmetry": "A", "relative_intensity": null, "raman_active": true, "kinetic_energy": "N 90%", "motion": "turns CN₇ groups"}, {"frequency_cm-1": 70, "symmetry": "B2 (∥ b)", "relative_intensity": 1, "raman_active": true, "kinetic_energy": "N 72%, Cs 20%", "motion": "shifts CN₇ groups"}, {"frequency_cm-1": 76, "symmetry": "B3 (∥ a)", "relative_intensity": 3, "raman_active": true, "kinetic_energy": "N 77%, Cs 18%", "motion": "turns CN₇ groups"}, {"frequency_cm-1": 77, "symmetry": "B1 (∥ c)", "relative_intensity": 2, "raman_active": true, "kinetic_energy": "N 52%, Cs 42%"}, {"frequency_cm-1": 79, "symmetry": "A", "relative_intensity": null, "raman_active": true, "kinetic_energy": "N 75%, Cs 17%", "motion": "shifts CN₇ groups"}, {"frequency_cm-1": 86, "symmetry": "B3 (∥ a)", "relative_intensity": 1, "raman_active": true, "kinetic_energy": "N 76%, Cs 18%"}, {"frequency_cm-1": 93, "symmetry": "B1 (∥ c)", "relative_intensity": 1, "raman_active": true, "kinetic_energy": "N 89%", "motion": "turns CN₇ groups"}, {"frequency_cm-1": 94, "symmetry": "B2 (∥ b)", "relative_intensity": 0, "raman_active": true, "kinetic_energy": "N 92%", "motion": "turns CN₇ groups"}, {"frequency_cm-1": 95, "symmetry": "A", "relative_intensity": null, "raman_active": true, "kinetic_energy": "N 92%"}, {"frequency_cm-1": 99, "symmetry": "B3 (∥ a)", "relative_intensity": 0, "raman_active": true, "kinetic_energy": "N 72%, Cs 23%"}, {"frequency_cm-1": 102, "symmetry": "B2 (∥ b)", "relative_intensity": 0, "raman_active": true, "kinetic_energy": "N 97%", "motion": "turns CN₇ groups"}, {"frequency_cm-1": 106, "symmetry": "A", "relative_intensity": null, "raman_active": true, "kinetic_energy": "N 93%"}, {"frequency_cm-1": 108, "symmetry": "A", "relative_intensity": null, "raman_active": true, "kinetic_energy": "N 73%, Cs 23%"}, {"frequency_cm-1": 109, "symmetry": "B3 (∥ a)", "relative_intensity": 0, "raman_active": true, "kinetic_energy": "N 75%, Cs 17%", "motion": "shifts CN₇ groups"}, {"frequency_cm-1": 110, "symmetry": "B1 (∥ c)", "relative_intensity": 0, "raman_active": true, "kinetic_energy": "N 91%", "motion": "turns CN₇ groups"}, {"frequency_cm-1": 112, "symmetry": "B2 (∥ b)", "relative_intensity": 8, "raman_active": true, "kinetic_energy": "N 76%, Cs 20%"}, {"frequency_cm-1": 118, "symmetry": "B1 (∥ c)", "relative_intensity": 0, "raman_active": true, "kinetic_energy": "N 84%"}, {"frequency_cm-1": 119, "symmetry": "B3 (∥ a)", "relative_intensity": 0, "raman_active": true, "kinetic_energy": "N 92%", "motion": "turns CN₇ groups"}, {"frequency_cm-1": 144, "symmetry": "B1 (∥ c)", "relative_intensity": 1, "raman_active": true, "kinetic_energy": "N 93%", "motion": "bends CN₇ groups"}, {"frequency_cm-1": 145, "symmetry": "A", "relative_intensity": null, "raman_active": true, "kinetic_energy": "N 96%", "motion": "bends CN₇ groups"}, {"frequency_cm-1": 146, "symmetry": "B2 (∥ b)", "relative_intensity": 0, "raman_active": true, "kinetic_energy": "N 95%", "motion": "bends CN₇ groups"}, {"frequency_cm-1": 147, "symmetry": "B3 (∥ a)", "relative_intensity": 0, "raman_active": true, "kinetic_energy": "N 94%", "motion": "bends CN₇ groups"}, {"frequency_cm-1": 160, "symmetry": "B2 (∥ b)", "relative_intensity": 0, "raman_active": true, "kinetic_energy": "N 95%", "motion": "bends CN₇ groups"}, {"frequency_cm-1": 162, "symmetry": "B1 (∥ c)", "relative_intensity": 0, "raman_active": true, "kinetic_energy": "N 95%", "motion": "bends CN₇ groups"}, {"frequency_cm-1": 164, "symmetry": "A", "relative_intensity": null, "raman_active": true, "kinetic_energy": "N 96%", "motion": "bends CN₇ groups"}, {"frequency_cm-1": 165, "symmetry": "B3 (∥ a)", "relative_intensity": 0, "raman_active": true, "kinetic_energy": "N 96%", "motion": "bends CN₇ groups"}, {"frequency_cm-1": 348, "symmetry": "B1 (∥ c)", "relative_intensity": 0, "raman_active": true, "kinetic_energy": "N 76%, C 24%", "motion": "bends CN₇ groups"}, {"frequency_cm-1": 349, "symmetry": "B2 (∥ b)", "relative_intensity": 0, "raman_active": true, "kinetic_energy": "N 76%, C 24%", "motion": "bends CN₇ groups"}, {"frequency_cm-1": 350, "symmetry": "B3 (∥ a)", "relative_intensity": 0, "raman_active": true, "kinetic_energy": "N 76%, C 24%", "motion": "bends CN₇ groups"}, {"frequency_cm-1": 350, "symmetry": "A", "relative_intensity": null, "raman_active": true, "kinetic_energy": "N 76%, C 24%", "motion": "bends CN₇ groups"}, {"frequency_cm-1": 426, "symmetry": "A", "relative_intensity": null, "raman_active": true, "kinetic_energy": "N 85%", "motion": "bends CN₇ groups"}, {"frequency_cm-1": 426, "symmetry": "B3 (∥ a)", "relative_intensity": 0, "raman_active": true, "kinetic_energy": "N 85%", "motion": "bends CN₇ groups"}, {"frequency_cm-1": 426, "symmetry": "B2 (∥ b)", "relative_intensity": 0, "raman_active": true, "kinetic_energy": "N 85%", "motion": "bends CN₇ groups"}, {"frequency_cm-1": 427, "symmetry": "B1 (∥ c)", "relative_intensity": 0, "raman_active": true, "kinetic_energy": "N 85%", "motion": "bends CN₇ groups"}, {"frequency_cm-1": 537, "symmetry": "B3 (∥ a)", "relative_intensity": 1, "raman_active": true, "kinetic_energy": "N 100%", "motion": "bends CN₇ groups"}, {"frequency_cm-1": 537, "symmetry": "A", "relative_intensity": null, "raman_active": true, "kinetic_energy": "N 100%", "motion": "bends CN₇ groups"}, {"frequency_cm-1": 538, "symmetry": "B1 (∥ c)", "relative_intensity": 0, "raman_active": true, "kinetic_energy": "N 100%", "motion": "bends CN₇ groups"}, {"frequency_cm-1": 539, "symmetry": "B2 (∥ b)", "relative_intensity": 0, "raman_active": true, "kinetic_energy": "N 100%", "motion": "bends CN₇ groups"}, {"frequency_cm-1": 557, "symmetry": "B1 (∥ c)", "relative_intensity": 0, "raman_active": true, "kinetic_energy": "N 99%", "motion": "bends CN₇ groups"}, {"frequency_cm-1": 557, "symmetry": "B2 (∥ b)", "relative_intensity": 0, "raman_active": true, "kinetic_energy": "N 99%", "motion": "bends CN₇ groups"}, {"frequency_cm-1": 559, "symmetry": "B3 (∥ a)", "relative_intensity": 0, "raman_active": true, "kinetic_energy": "N 99%", "motion": "bends CN₇ groups"}, {"frequency_cm-1": 559, "symmetry": "A", "relative_intensity": null, "raman_active": true, "kinetic_energy": "N 99%", "motion": "bends CN₇ groups"}, {"frequency_cm-1": 745, "symmetry": "B1 (∥ c)", "relative_intensity": 0, "raman_active": true, "kinetic_energy": "N 85%, C 15%", "motion": "bends CN₇ groups"}, {"frequency_cm-1": 745, "symmetry": "B3 (∥ a)", "relative_intensity": 0, "raman_active": true, "kinetic_energy": "N 83%, C 17%", "motion": "bends CN₇ groups"}, {"frequency_cm-1": 745, "symmetry": "A", "relative_intensity": null, "raman_active": true, "kinetic_energy": "N 85%", "motion": "bends CN₇ groups"}, {"frequency_cm-1": 745, "symmetry": "B2 (∥ b)", "relative_intensity": 0, "raman_active": true, "kinetic_energy": "N 88%", "motion": "bends CN₇ groups"}, {"frequency_cm-1": 749, "symmetry": "B3 (∥ a)", "relative_intensity": 2, "raman_active": true, "kinetic_energy": "N 60%, C 40%", "motion": "bends CN₇ groups"}, {"frequency_cm-1": 749, "symmetry": "A", "relative_intensity": null, "raman_active": true, "kinetic_energy": "N 58%, C 42%", "motion": "bends CN₇ groups"}, {"frequency_cm-1": 749, "symmetry": "B1 (∥ c)", "relative_intensity": 0, "raman_active": true, "kinetic_energy": "N 59%, C 41%", "motion": "bends CN₇ groups"}, {"frequency_cm-1": 750, "symmetry": "B2 (∥ b)", "relative_intensity": 0, "raman_active": true, "kinetic_energy": "N 56%, C 44%", "motion": "bends CN₇ groups"}, {"frequency_cm-1": 794, "symmetry": "B1 (∥ c)", "relative_intensity": 3, "raman_active": true, "kinetic_energy": "N 97%", "motion": "bends CN₇ groups"}, {"frequency_cm-1": 796, "symmetry": "B2 (∥ b)", "relative_intensity": 0, "raman_active": true, "kinetic_energy": "N 97%", "motion": "bends CN₇ groups"}, {"frequency_cm-1": 796, "symmetry": "A", "relative_intensity": null, "raman_active": true, "kinetic_energy": "N 97%", "motion": "bends CN₇ groups"}, {"frequency_cm-1": 796, "symmetry": "B3 (∥ a)", "relative_intensity": 0, "raman_active": true, "kinetic_energy": "N 97%", "motion": "bends CN₇ groups"}, {"frequency_cm-1": 1033, "symmetry": "B2 (∥ b)", "relative_intensity": 0, "raman_active": true, "kinetic_energy": "N 93%"}, {"frequency_cm-1": 1033, "symmetry": "A", "relative_intensity": null, "raman_active": true, "kinetic_energy": "N 93%"}, {"frequency_cm-1": 1035, "symmetry": "B1 (∥ c)", "relative_intensity": 0, "raman_active": true, "kinetic_energy": "N 92%"}, {"frequency_cm-1": 1035, "symmetry": "B3 (∥ a)", "relative_intensity": 0, "raman_active": true, "kinetic_energy": "N 92%"}, {"frequency_cm-1": 1061, "symmetry": "B1 (∥ c)", "relative_intensity": 0, "raman_active": true, "kinetic_energy": "N 95%"}, {"frequency_cm-1": 1062, "symmetry": "B2 (∥ b)", "relative_intensity": 0, "raman_active": true, "kinetic_energy": "N 95%"}, {"frequency_cm-1": 1062, "symmetry": "B3 (∥ a)", "relative_intensity": 0, "raman_active": true, "kinetic_energy": "N 96%"}, {"frequency_cm-1": 1063, "symmetry": "A", "relative_intensity": null, "raman_active": true, "kinetic_energy": "N 96%"}, {"frequency_cm-1": 1123, "symmetry": "A", "relative_intensity": null, "raman_active": true, "kinetic_energy": "N 99%", "motion": "stretches N–N antisymmetrically"}, {"frequency_cm-1": 1123, "symmetry": "B2 (∥ b)", "relative_intensity": 0, "raman_active": true, "kinetic_energy": "N 99%", "motion": "stretches N–N antisymmetrically"}, {"frequency_cm-1": 1124, "symmetry": "B3 (∥ a)", "relative_intensity": 0, "raman_active": true, "kinetic_energy": "N 99%", "motion": "stretches N–N antisymmetrically"}, {"frequency_cm-1": 1124, "symmetry": "B1 (∥ c)", "relative_intensity": 0, "raman_active": true, "kinetic_energy": "N 99%", "motion": "stretches N–N antisymmetrically"}, {"frequency_cm-1": 1144, "symmetry": "B3 (∥ a)", "relative_intensity": 0, "raman_active": true, "kinetic_energy": "N 100%"}, {"frequency_cm-1": 1144, "symmetry": "B1 (∥ c)", "relative_intensity": 0, "raman_active": true, "kinetic_energy": "N 100%"}, {"frequency_cm-1": 1145, "symmetry": "A", "relative_intensity": null, "raman_active": true, "kinetic_energy": "N 100%"}, {"frequency_cm-1": 1145, "symmetry": "B2 (∥ b)", "relative_intensity": 2, "raman_active": true, "kinetic_energy": "N 100%"}, {"frequency_cm-1": 1211, "symmetry": "B1 (∥ c)", "relative_intensity": 0, "raman_active": true, "kinetic_energy": "N 98%", "motion": "stretches N–N"}, {"frequency_cm-1": 1212, "symmetry": "B3 (∥ a)", "relative_intensity": 0, "raman_active": true, "kinetic_energy": "N 98%", "motion": "stretches N–N"}, {"frequency_cm-1": 1213, "symmetry": "B2 (∥ b)", "relative_intensity": 0, "raman_active": true, "kinetic_energy": "N 98%", "motion": "stretches N–N"}, {"frequency_cm-1": 1213, "symmetry": "A", "relative_intensity": null, "raman_active": true, "kinetic_energy": "N 98%", "motion": "stretches N–N"}, {"frequency_cm-1": 1292, "symmetry": "B1 (∥ c)", "relative_intensity": 0, "raman_active": true, "kinetic_energy": "N 87%", "motion": "stretches N–N"}, {"frequency_cm-1": 1292, "symmetry": "B2 (∥ b)", "relative_intensity": 8, "raman_active": true, "kinetic_energy": "N 87%", "motion": "stretches N–N"}, {"frequency_cm-1": 1296, "symmetry": "A", "relative_intensity": null, "raman_active": true, "kinetic_energy": "N 88%", "motion": "stretches N–N"}, {"frequency_cm-1": 1296, "symmetry": "B3 (∥ a)", "relative_intensity": 0, "raman_active": true, "kinetic_energy": "N 88%", "motion": "stretches N–N"}, {"frequency_cm-1": 1414, "symmetry": "B3 (∥ a)", "relative_intensity": 0, "raman_active": true, "kinetic_energy": "C 61%, N 39%", "motion": "stretches C–N antisymmetrically"}, {"frequency_cm-1": 1415, "symmetry": "A", "relative_intensity": null, "raman_active": true, "kinetic_energy": "C 61%, N 39%", "motion": "stretches C–N antisymmetrically"}, {"frequency_cm-1": 1415, "symmetry": "B1 (∥ c)", "relative_intensity": 0, "raman_active": true, "kinetic_energy": "C 61%, N 39%", "motion": "stretches C–N antisymmetrically"}, {"frequency_cm-1": 1416, "symmetry": "B2 (∥ b)", "relative_intensity": 13, "raman_active": true, "kinetic_energy": "C 61%, N 39%", "motion": "stretches C–N antisymmetrically"}, {"frequency_cm-1": 1478, "symmetry": "B1 (∥ c)", "relative_intensity": 64, "raman_active": true, "kinetic_energy": "C 64%, N 36%", "motion": "stretches C–N antisymmetrically"}, {"frequency_cm-1": 1484, "symmetry": "A", "relative_intensity": null, "raman_active": true, "kinetic_energy": "C 65%, N 35%", "motion": "stretches C–N antisymmetrically"}, {"frequency_cm-1": 1484, "symmetry": "B3 (∥ a)", "relative_intensity": 29, "raman_active": true, "kinetic_energy": "C 65%, N 35%", "motion": "stretches C–N antisymmetrically"}, {"frequency_cm-1": 1492, "symmetry": "B2 (∥ b)", "relative_intensity": 3, "raman_active": true, "kinetic_energy": "C 64%, N 36%", "motion": "stretches C–N antisymmetrically"}, {"frequency_cm-1": 2232, "symmetry": "B1 (∥ c)", "relative_intensity": 100, "raman_active": true, "kinetic_energy": "N 100%", "motion": "stretches N–N"}, {"frequency_cm-1": 2234, "symmetry": "A", "relative_intensity": null, "raman_active": true, "kinetic_energy": "N 100%", "motion": "stretches N–N"}, {"frequency_cm-1": 2235, "symmetry": "B3 (∥ a)", "relative_intensity": 27, "raman_active": true, "kinetic_energy": "N 100%", "motion": "stretches N–N"}, {"frequency_cm-1": 2247, "symmetry": "B2 (∥ b)", "relative_intensity": 50, "raman_active": true, "kinetic_energy": "N 100%", "motion": "stretches N–N"}]}, "ground_state": {"method": "r²SCAN", "program": "dft", "energy_above_hull_meV_per_atom": 363, "magnetic_order": "none"}, "notes_on_the_results": {"notes": ["The Born charges, as means over directions and each element's atoms, are 1.42 for Cs, 0.89 for C and −0.33 for N. A line's dipole needn't follow from the mean Born charges, since their principal values run from 0.33 to 1.89 for C and from −2.08 to 2.87 for N.", "The lowest vibration at Γ, at 19 cm⁻¹, is too near zero to tell whether the crystal would distort."]}, "run_times": {"this_property": ["r²SCAN DFPT Γ-point phonons, permittivity and Born charges with their ground state (36 atoms, 16 k-points, further k-points of its own for the field's response): 1.8 min on 16 vCPUs (AMD EPYC)."]}}